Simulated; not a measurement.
{"formula": "Sc5Pt", "space_group": "C2/m", "property": "electric field gradients and quadrupole couplings", "method": {"name": "r²SCAN", "program": "dft", "known_error": "These runs use the DFT code's usual PAW data, as the ground state did."}, "notes": ["The gradients are for atoms at rest. Vzz is the tensor's principal value of largest size. A coupling is the size of eQVzz/h, for the isotope's tabulated quadrupole moment Q (Stone, IAEA, INDC(NDS)-0833, 2021). A site's number counts its element's sites in the structure's order.", "Spin–orbit coupling is left out, which can move the gradients at and beside Pt. In our tests it moved some heavy elements' by next to nothing, and Bi's in Bi₂Se₃ by over half.", "We haven't compared a gradient at Pt with measurement, so the known error doesn't cover it.", "The gradients are those of the magnetic state, whose order, uneven filling of the orbitals or slight distortion can give a site a gradient or an asymmetry that the structure's symmetry forbids. Where it makes a site's atoms differ, the largest is given. An NQR line leaves out the hyperfine field of that order, which would split it.", "The remaining notes are on the crystal's structure and ground state.", "r²SCAN can give a metal moments that are too large, or that the real one lacks, and can choose the wrong order."], "caution": "Some of these results are doubtful; see the notes after them.", "structure": {"cell": {"a": 11.155, "b": 3.417, "c": 7.64, "beta": 112.08}, "sites": [["Sc", "2a", 0, 0, 0], ["Sc", "4i", 0.3317, 0, 0.2044], ["Sc", "4i", 0.3606, 0, 0.6321], ["Pt", "2c", 0, 0, 0.5]], "relaxed_in": "r²SCAN", "starting_structure": "a calculated one from the Alexandria database"}, "values": {"sites": {"Sc1": {"Vzz_1e21_V_per_m2": 2.41, "asymmetry": 0.17, "isotope": "45Sc", "quadrupole_coupling_size_MHz": 12.8, "highest_NQR_line_MHz": 2.73}, "Sc2": {"Vzz_1e21_V_per_m2": -1.24, "asymmetry": 0.49, "isotope": "45Sc", "quadrupole_coupling_size_MHz": 6.59, "highest_NQR_line_MHz": 1.38}, "Sc3": {"Vzz_1e21_V_per_m2": 4.14, "asymmetry": 0.21, "isotope": "45Sc", "quadrupole_coupling_size_MHz": 22.0, "highest_NQR_line_MHz": 4.7}, "Pt": {"Vzz_1e21_V_per_m2": -16.2, "asymmetry": 0.54, "Vzz_axis": "at 83° to its shortest bond (to Sc)"}}}, "ground_state": {"method": "r²SCAN", "program": "dft", "energy_above_hull_meV_per_atom": 85, "magnetic_order": "ferromagnetic"}, "notes_on_the_results": {"notes": ["By Löwdin's projections in the DFT code, Pt's d orbitals hold 9.00 electrons, and dxy + dx²−y² − (dxz + dyz)/2 − dz² is +0.01, with z along the axis of Vzz. These counts move charge from anions to cations, so they compare only between sites with like neighbours, and to about 0.03 electron. A positive imbalance makes Vzz more positive, but uneven p orbitals, which aren't counted, often outweigh it.", "The gradient at Pt is what is left of large parts that cancel.", "At Sc1, Sc2 and Sc3, a coarser mesh of k-points may change the gradient by up to a quarter, or by 0.04 × 10²¹ V/m² where it is small."]}, "run_times": {"this_property": ["r²SCAN single point with electric field gradients (6 atoms, 3,159 k-points, spin-polarised): 3.6 min on 16 vCPUs (Intel Xeon).", "r²SCAN single point with electric field gradients on a coarser k-mesh as a check (6 atoms, 1,470 k-points, spin-polarised): 95 s on 16 vCPUs (Intel Xeon).", "r²SCAN single point (6 atoms, 900 k-points, spin-polarised): 43 s on 16 vCPUs (AMD EPYC).", "Together these used 94 vCPU-minutes."]}}